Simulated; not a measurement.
{"what": "Modifying a surface, as before an etch: N replaced by 2 O, on bare NbN(100)", "coverage": "8 exchanges in the cell, which is 10.3 per nm², or 1 for each (1×1) cell of the unreconstructed face", "series": "The coverage changes, through 1, 2, 4, 6 and 8 in the cell.", "method": "Plane-wave PAW DFT in our DFT code, with a smooth cutoff centred on 570 eV, a shifted 4×4 mesh, a dipole correction, and Gaussian smearing of 0.2 eV, extrapolated to zero. Slabs and gases were relaxed in r²SCAN+rVV10. RPBE and rev-vdW-DF2 are single points on the r²SCAN+rVV10 structures and lattice, and of those only rev-vdW-DF2 has dispersion. The cell keeps the untreated lattice, so a modified layer can be strained. Energies have no zero-point, thermal or spin–orbit terms, and none is a barrier. Each slab's energy had a search for lower electronic states, spin-polarised ones included. Each gas is the lowest of a few shapes, in each functional's own lowest spin, which needn't be the measured ground state.", "starting_surface": "Nb₃₂N₃₂, over 77.5 Å². The slab was cut from the bulk crystal, with 4 atomic layers. The lowest 2 are held at the bulk's places.", "search": "Basin hopping with short anneals, on the learned potentials PET-MAD-XS and PET-MAD-S (1.6), which have no spin, tried 27,466 structures, with the added atoms on the surface, in its bonds and beneath it. From the lowest, 200 more were tried on another learned potential. The lowest structures on like materials were also tried here, first on a learned potential. The surface's own atoms could move, but none was added or lost beyond the exchange, which fixes only the net composition. A structure didn't count if a molecule had come off, if two like added atoms had bonded, if one lay among the held atoms, or if it stood over 6 Å above the starting top. DFT calculated 18 of them and relaxed 8, with PET-MAD-S choosing the optimiser's steps. DFT ranked them without spin, apart from the few that had a search for lower states, and then tried 15 of the others again with spin. The lowest in this cell needn't be the real surface's form, nor one that it can reach.", "known_errors": "This surface's values haven't been checked against measurements. On elemental metals, r²SCAN+rVV10 overbound 14 measured adatoms by a mean 12% of their bonds (0.41 eV), and RPBE erred by 5%. Against nine measured enthalpies of reactions among main-group gases, the bare electronic energies were off by a mean 2% (0.16 eV) in r²SCAN+rVV10, 8% in RPBE, 5% in rev-vdW-DF2 and 2% in HSE06. Against four of tungsten's fluorides, which also lack spin–orbit coupling, r²SCAN+rVV10 overbound by a mean 7% (0.9 eV). Removal energies haven't been checked against measurements, and aren't etch rates. They can jump by several eV between coverages, with how well the hole heals. Of about 1,600 whose remaining atoms another calculation also reached, a fifth were over 10% lower with the rest in its lowest known form. RPBE's removal energies can be far below the others'. In one test each on Si, TiN and HfO₂, relaxing the slabs in RPBE at its own volume raised them by 1, 5 and 19% (up to 0.65 eV), which closed under a fifth of that difference. A second search, twice as hard and from another seed, ended over 0.05 eV a cell above or below the first in 3 of 78 plain overlayers, and in 33 of 76 rebuilt layers. Those 33 differed by a median 3% of the mean reaction energy (0.04 eV), and four by over 10%. On the same structures and one k-point, VASP differed from our DFT code by a mean 0.7% in both 173 reaction energies (0.01 eV) and 100 removal energies (0.03 eV). Lower structures can still have been missed. A rebuilt layer's shift of levels depends on the structure that its search ended in, which all the methods share. In 76 such layers a second search moved it by a mean 22% (0.24 eV) in r²SCAN+rVV10, and by up to 2 eV, with a change of sign. It moved 78 plain overlayers' shifts by a mean 4%, and seven of those by 0.05 to 0.5 eV.", "doubts": ["Some of these results are doubtful; see the notes after them."], "lowest_structure_in_r²SCAN+rVV10": "Back bonds broken in the cell, besides those of the atoms that were exchanged: 3. Added atoms that lie beneath a neighbour: 3. Atoms other than H, N, O, S and halogens that lie over 1.2 Å from the starting places that they best match: 4 Nb (up to 3.7 Å; 3 lifted by over 1.5 Å, and at most 2.6).", "reaction_energies_eV (negative is downhill)": [{"reaction": "N(surface) + 2 H₂O(g) → 2 O(surface) + NH₃(g) + 1/2 H₂(g)", "mean_from_the_starting_surface": {"r²SCAN+rVV10": -1.96, "RPBE": -1.48, "rev-vdW-DF2": -1.69}, "methods_on_its_sign": "they agree", "mean_from_6_to_8_in_the_cell": {"r²SCAN+rVV10": -2.0, "RPBE": -1.37, "rev-vdW-DF2": -1.72}}, {"reaction": "N(surface) + O₂(g) → 2 O(surface) + 1/2 N₂(g)", "mean_from_the_starting_surface": {"r²SCAN+rVV10": -5.93, "RPBE": -5.4, "rev-vdW-DF2": -5.7}, "methods_on_its_sign": "they agree"}], "taking_off_an_atom": {"about": "The energy to take one atom of the surface into the gas, alone or with ligands from within 5 Å. PET-MAD-S ranked up to 12 unlike atoms that have enough within that reach, mostly with only their own and the nearest others, and DFT relaxed what the easiest of those left behind. That had no further search, so each value is an upper bound on its reaction's energy in this cell. A lone atom was taken from a modified site. Bonds and moves are net changes, since a like atom can drop into the hole. Only these products were tried.", "from_this_surface": [{"leaves_as": "NbO(g)", "its_unpaired_electrons_in_r²SCAN+rVV10": 3, "energy_eV": {"r²SCAN+rVV10": 7.99, "RPBE": 6.41, "rev-vdW-DF2": 7.78}, "methods_on_the_sign": "they agree", "bonds_cut": {"Nb–O": 3}, "its_ligands": "It had 1 of its 1 ligand already.", "atoms_tried": 8, "largest_move_of_the_rest_Å": 0.59}, {"leaves_as": "NbO₂(g)", "its_unpaired_electrons_in_r²SCAN+rVV10": 1, "energy_eV": {"r²SCAN+rVV10": 7.65, "RPBE": 5.69, "rev-vdW-DF2": 7.06}, "methods_on_the_sign": "they agree", "bonds_cut": {"Nb–O": 3}, "its_ligands": "It had 2 of its 2 ligands already.", "atoms_tried": 8, "largest_move_of_the_rest_Å": 0.56}, {"leaves_as": "NO(g)", "its_unpaired_electrons_in_r²SCAN+rVV10": 1, "energy_eV": {"r²SCAN+rVV10": 9.52, "RPBE": 8.14, "rev-vdW-DF2": 9.1}, "methods_on_the_sign": "they agree", "bonds_cut": {"Nb–N": 5, "Nb–O": 3}, "net_bonds_gained_by_the_rest": {"Nb–O": 1}, "its_ligands": "It had none of its 1 ligand, and took 1 from other atoms.", "atoms_tried": 2, "largest_move_of_the_rest_Å": 0.94}], "from_the_starting_surface": [{"leaves_as": "Nb(g)", "its_unpaired_electrons_in_r²SCAN+rVV10": 5, "energy_eV": {"r²SCAN+rVV10": 8.64, "RPBE": 7.92, "rev-vdW-DF2": 9.38}, "methods_on_the_sign": "they agree", "bonds_cut": {"Nb–N": 5}, "atoms_tried": 1, "largest_move_of_the_rest_Å": 0.2}]}, "the_modified_layer": {"about": "All in r²SCAN+rVV10, as means over each group. For the surface's own atoms, two numbers are the values before and after the modification. Bonds are judged by distance. A back bond joins two of the starting surface's atoms, other than H and terminal groups, and counts as broken once it's 25% longer or another atom has gone into it. ICOHP (more negative for a stronger covalent bond, and not a bond energy) and the bond order ICOBI come from our DFT code's own, still provisional projection, and compare only between bonds of the same elements. Bader's charges are left out where their basins are in doubt. Löwdin's depend on the projection, and show only trends.", "added_atoms": [{"atoms": "6 O, bonded to 3 Nb", "height_over_those_Å": 0.74, "Bader_charge_e": -1.25, "Löwdin_charge_e": -0.71, "O–Nb": {"length_Å": 2.111, "range_Å": [1.94, 2.25], "ICOHP_eV": -4.06, "ICOBI": 0.55}}, {"atoms": "4 O, bonded to 2 Nb", "height_over_those_Å": 0.58, "Bader_charge_e": -1.13, "Löwdin_charge_e": -0.63, "O–Nb": {"length_Å": 1.948, "range_Å": [1.82, 2.08], "ICOHP_eV": -6.35, "ICOBI": 0.91}}, {"atoms": "2 O, bonded to 5 Nb", "height_over_those_Å": 0.44, "Bader_charge_e": -1.35, "Löwdin_charge_e": -0.7, "O–Nb": {"length_Å": 2.227, "range_Å": [2.18, 2.27], "ICOHP_eV": -2.77, "ICOBI": 0.34}}, {"atoms": "1 O, bonded to 2 Nb, with at least one of those over 0.6 Å above it", "height_over_those_Å": 0.56, "Bader_charge_e": -1.15, "Löwdin_charge_e": -0.66, "O–Nb": {"length_Å": 1.927, "range_Å": [1.9, 1.95], "ICOHP_eV": -6.34, "ICOBI": 0.88}}, {"atoms": "1 O, bonded to 3 Nb, with at least one of those over 0.6 Å above it", "height_over_those_Å": 0.34, "Bader_charge_e": -1.24, "Löwdin_charge_e": -0.69, "O–Nb": {"length_Å": 2.098, "range_Å": [1.9, 2.25], "ICOHP_eV": -4.43, "ICOBI": 0.59}}, {"atoms": "1 O, bonded to 4 Nb, with at least one of those over 0.6 Å above it", "height_over_those_Å": 0.27, "Bader_charge_e": -1.32, "Löwdin_charge_e": -0.77, "O–Nb": {"length_Å": 2.222, "range_Å": [1.96, 2.36], "ICOHP_eV": -3.24, "ICOBI": 0.41}}, {"atoms": "1 O, bonded to 1 Nb", "height_over_those_Å": 1.66, "Bader_charge_e": -0.89, "Löwdin_charge_e": -0.46, "O–Nb": {"length_Å": 1.699, "ICOHP_eV": -11.95, "ICOBI": 2.02}}], "lowest_and_highest_added_atom_over_the_starting_top_Å": [-2.33, 3.94], "mean_distance_to_the_nearest_like_added_atom_Å": {"O": 2.81}, "the_surface's_atoms": [{"atoms": "4 Nb, bonded to 1 O of the added atoms", "rise_Å": 0.01, "Bader_charge_e": [1.73, 1.81], "change_of_Löwdin_charge_e": 0.06, "back_bonds_an_atom": {"before": 6.0, "kept": 5.0, "lost_in_the_exchange": 1.0}, "kept_back_bonds": {"to": "N", "length_Å": [2.218, 2.203], "ICOHP_eV": [-3.23, -3.49], "ICOBI": [0.42, 0.468]}}, {"atoms": "3 Nb, bonded to 2 O of the added atoms", "rise_Å": -0.07, "Bader_charge_e": [1.6, 1.77], "change_of_Löwdin_charge_e": 0.17, "back_bonds_an_atom": {"before": 6.0, "kept": 4.0, "lost_in_the_exchange": 2.0}, "kept_back_bonds": {"to": "N", "length_Å": [2.229, 2.208], "ICOHP_eV": [-3.05, -3.35], "ICOBI": [0.387, 0.451]}}, {"atoms": "4 Nb, bonded to 3 O of the added atoms", "rise_Å": 0.03, "Bader_charge_e": [1.71, 1.72], "change_of_Löwdin_charge_e": 0.09, "back_bonds_an_atom": {"before": 5.5, "kept": 3.0, "lost_in_the_exchange": 2.5}, "kept_back_bonds": {"to": "N", "length_Å": [2.197, 2.228], "ICOHP_eV": [-3.47, -3.05], "ICOBI": [0.496, 0.412]}}, {"atoms": "3 Nb, bonded to 4 O of the added atoms", "rise_Å": 0.44, "Bader_charge_e": [1.81, 2.45], "change_of_Löwdin_charge_e": 0.54, "back_bonds_an_atom": {"before": 5.0, "kept": 1.0, "lost_in_the_exchange": 4.0}, "kept_back_bonds": {"to": "N", "length_Å": [2.12, 2.18], "ICOHP_eV": [-4.16, -3.53], "ICOBI": [0.649, 0.5]}}, {"atoms": "3 lifted Nb, bonded to 4 O of the added atoms", "rise_Å": 2.2, "Bader_charge_e": [1.81, 2.47], "change_of_Löwdin_charge_e": 0.56, "back_bonds_an_atom": {"before": 5.0, "kept": 0.7, "broken": 1.0, "lost_in_the_exchange": 3.3}, "kept_back_bonds": {"to": "N", "length_Å": [2.235, 1.906], "ICOHP_eV": [-3.48, -7.03], "ICOBI": [0.512, 1.155]}}], "broken_back_bonds_in_the_cell": 3}, "levels_eV": {"work_function_before_and_after": {"r²SCAN+rVV10": [3.18, 4.76], "RPBE": [3.0, 4.57], "rev-vdW-DF2": [3.56, 4.96]}, "its_change": {"r²SCAN+rVV10": 1.58, "RPBE": 1.56, "rev-vdW-DF2": 1.4}}, "other_structures": {"others_that_r²SCAN+rVV10_relaxed_to_within_0.01_to_0.2_eV_a_cell": 3, "some_with_other_sites_or_bonds (which needn't be the next lowest)": [{"r²SCAN+rVV10_energy_above_this_one_eV_a_cell": 0.23, "added_atoms": "5 O bonded to 2 Nb; 5 O bonded to 3 Nb; 3 O bonded to 4 Nb, with at least one of those over 0.6 Å above it; 1 O bonded to 1 Nb; 1 O bonded to 3 Nb, with at least one of those over 0.6 Å above it; 1 O bonded to 5 Nb. Broken bonds of the surface's own: 3."}]}, "structure": {"about": "Relaxed in r²SCAN+rVV10, in Cartesian Å, and without its 16 deepest atoms.", "cell": [[8.805, 0.0, 0.0], [0.0, 8.805, 0.0], [0.0, 0.0, 26.0]], "added": ["O 2.22 8.73 12.70", "O 2.19 6.43 10.95", "O 0.24 4.29 10.73", "O 2.04 2.44 10.67", "O 6.72 2.45 10.65", "O 4.30 4.23 10.59", "O 0.36 0.23 10.53", "O 3.96 0.04 10.42", "O 6.60 8.67 8.64", "O 4.35 2.10 8.55", "O 6.66 4.38 8.52", "O 8.76 6.54 8.50", "O 4.39 6.78 8.44", "O 2.07 0.11 8.43", "O 6.43 6.50 6.42", "O 2.00 6.52 6.42"], "others": ["Nb 2.17 8.35 11.04", "Nb 2.26 4.56 10.46", "Nb 8.79 2.29 10.46", "Nb 5.51 3.31 9.57", "Nb 4.67 8.57 8.67", "N 2.31 4.57 8.58", "Nb 0.10 4.35 8.58", "N 8.63 2.07 8.55", "Nb 2.03 2.35 8.53", "Nb 8.68 8.58 8.43", "Nb 2.22 4.33 6.61", "N 4.54 0.11 6.58", "Nb 8.77 2.25 6.56", "Nb 8.59 6.75 6.46", "Nb 6.76 8.74 6.45", "N 6.66 2.08 6.44", "N 4.31 4.53 6.42", "Nb 6.42 4.23 6.39", "N 8.72 4.45 6.39", "Nb 4.18 6.73 6.37", "N 2.26 2.16 6.36", "N 0.16 0.09 6.35", "Nb 2.38 8.69 6.34", "Nb 4.55 2.36 6.34", "Nb 4.40 4.40 4.20", "Nb 6.60 6.60 4.20", "Nb 4.40 0.00 4.20", "Nb 6.60 2.20 4.20", "Nb 0.00 4.40 4.20", "Nb 2.20 6.60 4.20", "Nb 0.00 0.00 4.20", "Nb 2.20 2.20 4.20", "N 6.60 4.40 4.20", "N 0.00 6.60 4.20", "N 6.60 0.00 4.20", "N 0.00 2.20 4.20", "N 2.20 4.40 4.20", "N 4.40 6.60 4.20", "N 2.20 0.00 4.20", "N 4.40 2.20 4.20"]}, "notes_on_the_results": {"doubts": ["An added atom is bonded to a held one, so the slab is thin for this layer."]}, "run_times": ["r²SCAN+rVV10 relaxation of the starting surface in our DFT code, with other functionals' single points (64 atoms): 2,398 s on 16 vCPUs (Intel Xeon).", "r²SCAN+rVV10 relaxations of a gas in our DFT code, with other functionals' single points, 9 runs (1 to 4 atoms): 29 to 1,162 s each on 8 vCPUs (AMD EPYC, AMD EPYC 9755, Intel Xeon).", "relaxations with the treatment undone, on the learned potential PET-MAD-S (1.6): 44 s on 32 vCPUs (AMD EPYC 9755).", "r²SCAN+rVV10 relaxations of the surfaces that products leave behind, in our DFT code, with other functionals' single points, 2 runs (63 to 69 atoms): 1,122 to 4,606 s each on 32 vCPUs (AMD EPYC 9755, Intel Xeon 6975P-C).", "basin hopping on the learned potentials PET-MAD-XS and PET-MAD-S (1.6), 2 runs (72 atoms): 2,029 to 2,791 s each on 16 vCPUs (AMD EPYC).", "random changes to structures, with no calculation: 7 s on 4 vCPUs (AMD EPYC).", "relaxations with a learned potential, and not DFT, 2 runs (72 atoms): 2 to 38 s each on one shared H100.", "r²SCAN+rVV10 relaxations of a coverage's candidates in our DFT code, with other functionals' single points, 2 runs (72 atoms): 4,340 to 5,712 s each on 32 vCPUs (AMD EPYC 9755).", "a look for atoms to remove, on the learned potential PET-MAD-S (1.6): 23 s on 32 vCPUs (AMD EPYC 9755)."]}